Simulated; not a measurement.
{"formula": "CaAu2(SO4)4", "space_group": "C2/m", "property": "Seebeck coefficient against doping and temperature", "of": {"carriers": "electrons"}, "method": {"name": "Boltzmann equation at a constant relaxation time, on HSE06's bands with spin–orbit coupling, as our own script fitted them to its levels and r²SCAN's", "program": "The DFT code and BoltzTraP2 26.3.1", "known_error": "In our only tests with gaps over 1 eV in r²SCAN, on three oxides and TiCoSb, whose gaps reach 2.2 eV, it fell short of all 14 measured coefficients, typically by a third. Our checks add no k-points between the lines that a note describes, so a value can occasionally be off by several times what they show, above all where many bands cross near an edge, as in a supercell."}, "notes": ["Each mass is that of one parabolic band with as many electrons and the same conductivity or Seebeck coefficient.", "While one sign of carrier conducts, the coefficient depends on how the relaxation time changes with energy, and not on its length. The second set of values has scattering in proportion to the density of states, which in doped crystals missed measurements by more, nearly always falling short, and sometimes had the wrong sign.", "Doping only moves the Fermi level in the static crystal's bands, which is crude at 10²¹ per cm³. Phonon drag and polarons are left out, and whether the crystal can be so doped or so heated isn't calculated.", "The remaining notes are on the crystal's structure and ground state.", "In our tests on compounds of Rh, Ir, Pd, Pt or Au with oxygen or a halogen, the gap in r²SCAN was typically 30 to 50% narrower than HSE06's, which may itself be too wide."], "caution": "Some of these results are doubtful; see the notes after them.", "values": {"net_doping_per_cm3": [1e+18, 1e+19, 1e+20, 1e+21], "seebeck_coefficient_microvolt_per_K": {"300 K": [-749, -550, -351, -143], "600 K": [-797, -598, -400, -202], "900 K": [-828, -630, -431, -234]}, "seebeck_coefficient_with_scattering_by_density_of_states_microvolt_per_K": {"300 K": [-753, -555, -356, -155], "600 K": [-846, -647, -449, -258], "900 K": [-873, -675, -476, -278]}, "seebeck_coefficient_by_axis_microvolt_per_K": {"best conducting": {"300 K": [-747, -548, -349, -138], "600 K": [-756, -558, -358, -148], "900 K": [-876, -677, -479, -281]}, "second": {"300 K": [-753, -554, -355, -150], "600 K": [-847, -648, -451, -260], "900 K": [-765, -566, -367, -159]}, "third": {"300 K": [-749, -550, -351, -143], "600 K": [-767, -568, -369, -162], "900 K": [-779, -580, -381, -176]}}, "conductivity_over_relaxation_time_1e18_per_ohm_m_s": {"300 K": [0.0013, 0.013, 0.13, 1.1], "600 K": [0.0008, 0.008, 0.079, 0.71], "900 K": [0.00067, 0.0067, 0.066, 0.63]}, "conductivity_over_relaxation_time_by_axis_1e18_per_ohm_m_s": {"best conducting": {"300 K": [0.0024, 0.024, 0.24, 2.0], "600 K": [0.0013, 0.013, 0.12, 1.1], "900 K": [0.0011, 0.011, 0.11, 1.1]}, "second": {"300 K": [0.0015, 0.014, 0.14, 1.2], "600 K": [0.0011, 0.011, 0.11, 1.0], "900 K": [0.00081, 0.0081, 0.08, 0.69]}, "third": {"300 K": [0.00013, 0.0013, 0.013, 0.11], "600 K": [7.2e-05, 0.00072, 0.0071, 0.062], "900 K": [5e-05, 0.0005, 0.0049, 0.043]}}, "fermi_level_above_the_conduction_band_bottom_eV": {"300 K": [-0.2, -0.14, -0.08, -0.01], "600 K": [-0.42, -0.3, -0.18, -0.05], "900 K": [-0.65, -0.47, -0.29, -0.1]}, "conductivity_mass_in_electron_masses": {"300 K": [21, 21, 21, 25], "600 K": [35, 35, 36, 40], "900 K": [42, 42, 43, 45]}, "seebeck_mass_in_electron_masses": {"300 K": [7.2, 7.2, 7.1, 5.7], "600 K": [5.2, 5.2, 5.2, 4.9], "900 K": [4.5, 4.4, 4.4, 4.3]}, "highest_power_factor_over_relaxation_time_1e10_W_per_m_K2_s": {"300 K": 2.7, "600 K": 2.9, "900 K": 3.4}, "doping_at_that_power_factor_per_cm3": {"300 K": 5e+20, "600 K": 1e+21, "900 K": 1e+21}, "seebeck_coefficient_at_that_power_factor_microvolt_per_K": {"300 K": -201, "600 K": -202, "900 K": -234}, "gap_of_these_bands_eV": 3.7}, "structure": {"cell": {"a": 9.098, "b": 8.933, "c": 8.687, "beta": 110.86}, "sites": [["Ca", "2a", 0, 0, 0], ["Au", "2c", 0, 0, 0.5], ["Au", "2d", 0, 0.5, 0.5], ["S", "8j", 0.1634, 0.2493, 0.7411], ["O", "8j", 0.0168, 0.3479, 0.674], ["O", "8j", 0.1378, 0.1576, 0.8654], ["O", "8j", 0.1691, 0.1527, 0.5972], ["O", "8j", 0.1956, 0.1615, 0.2105]], "relaxed_in": "r²SCAN", "starting_structure": "a guess, made by putting other elements into another crystal's structure, and relaxing or resizing it with learned potentials"}, "ground_state": {"method": "r²SCAN", "program": "dft", "energy_above_hull_meV_per_atom": 0, "magnetic_order": "none"}, "notes_on_the_results": {"notes": ["The electrons are so heavy that they may hop rather than move in bands, which the calculation assumes.", "The bands are r²SCAN's, corrected by a fit to HSE06's own levels at 36 k-points. Near the edges the fit misses a point that is left out of it by about 5 meV, on average.", "The bands have a gap of 3.70 eV, against a gap of 2.38 eV in r²SCAN with spin–orbit coupling.", "Within 0.3 eV of their bottom, the conduction bands have minima at the zone-boundary point k = (0, 1, 0) (one valley) and at the zone-boundary point k = (0.5, 0.5, −0.5) (one valley, 0.15 eV higher). Here k is in the reciprocal axes of the conventional cell. Valleys with a barrier of under 15 meV between them count as one. Where two bands cross, the interpolation can make the crossing look like a valley.", "The sums count the calculated bands' states within 1.2 eV of the band edges, with BoltzTraP2's limit on the Fermi function's argument (fd._FD_XMAX) set to 60. For the second set, our script finds the mean squared velocity at each energy in bins of 0.005 meV, on up to eight randomly shifted k-meshes.", "BoltzTraP2 interpolated the bands from 172 k-points that symmetry leaves distinct, and misses further points near the edges by about 1 meV. The crystal's lattice planes lie up to 8.1 Å apart, so each k-point near a band edge was put on a line of 12 across the zone, at right angles to those planes. As a check, the sums were repeated with lines of half as many, and with a Fourier series that is smoother from one line to the next, each time with other random shifts. That changes the given tables of Seebeck coefficients and conductivities by 1% or less, with a coefficient's size taken as at least 86 μV/K and at most 500.", "The values without an axis are for grains of all orientations side by side. In so low a symmetry the axes are the conductivity's principal ones, which are found anew at each doping and temperature. It can conduct under 5% as well along the third as it does at best, so the coefficient there is of little use.", "The highest power factor is sought among the dopings of 10¹⁷ to 10²¹ per cm³ that give the coefficient the carriers' own sign, and leave the Fermi level within 0.5 eV of the gap. At 600 and 900 K it is still rising at one of those limits."]}, "run_times": {"this_property": ["r²SCAN+SOC single point with band energies, 4 runs (23 atoms, 32 k-points): from 15 s (bands at 6 k-points) to 28 s (bands at 40 k-points) on 16 vCPUs (AMD EPYC), summing to 80 s.", "Gaussian-process model of a hybrid's correction to the bands, 3 runs: 1 to 2 s each on 4 vCPUs (AMD EPYC), summing to 4 s.", "HSE06+SOC single point with band energies, 3 runs (23 atoms, 12 k-points, light settings): from 71 s (bands at 9 k-points) to 89 s (bands at 12 k-points) on 32 vCPUs (AMD EPYC), summing to 4.1 min.", "r²SCAN+SOC single point with band energies, 2 runs (23 atoms, 32 k-points, bands at 67 k-points): 45 s each on 16 vCPUs (Intel Xeon).", "BoltzTraP2, band interpolation and Boltzmann transport, 3 runs (23 atoms, 14 bands): from 11 s (88 irreducible k-points) to 16 s (172 irreducible k-points) on 4 vCPUs (AMD EPYC), summing to 39 s.", "BoltzTraP2, band interpolation and search for valleys (23 atoms, 14 bands, 44 irreducible k-points): 2 s on 4 vCPUs (AMD EPYC).", "Together these used 3.0 vCPU-hours."]}}